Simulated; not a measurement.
{"material": "amorphous SiO₂/largely crystalline HfO₂ with an oxide layer of 75% Ge and 25% Al", "family": "dipole layers between amorphous silica and largely crystalline hafnia", "design": {"dopant": "Ge", "codopant": "Al", "share": 25}, "added_cations_1e14_per_cm2": {"Al": 1.81, "Ge": 5.44}, "method": "Learned potentials made this structure. NEP89 quenched the two films, and PET-MAD relaxed them, and then, with every mass set to 25 u, melted the middle of the stack at 5000 K, held it at 3200 K for 4.5 ps, cooled it to 1400 K in 9 ps and then to 100 K, and relaxed it. r²SCAN at 500 eV (PAW, Γ point, dipole correction) then relaxed it for up to 12 steps, towards 0.12 eV/Å. Atoms tagged 0 stayed where the potentials put them, and those tagged 2 moved as one body. The undoped stacks' and crystalline oxides' values were calculated beforehand in the DFT code, with the same PAW files. A threshold shift is the vacuum step of a blank, which is the same stack with a layer of HfO₂, less this stack's.", "check_against_measurements": "This method missed its check: for six elements, differences between mean shifts were 0.32 V off, where 0.25 was allowed and predicting no change gives 0.44. That supports a large change's direction, and not its size. The other quantities are unchecked. Measured with Al alone, in other stacks: +40 mV for each 10¹⁴/cm² (Suarez-Segovia et al., IEEE Electron Device Letters), and +0.12 V for 0.56 nm of its oxide (Zheng et al., IEEE Transactions on Electron Devices, 2022). No measured shift was compared for Ge.", "limits": "There is no silicon channel, gate metal or fixed charge, and the layer was put at the interface by hand. The potentials have no explicit long-range electrostatics. PET-MAD's energies favour large dipoles more than r²SCAN's do, so it probably exaggerates differences between layers. The slab's free faces can set its gap. The melt's height is fixed by an assumed volume for each oxide, which the added thickness mostly repeats.", "note": "This is one small glass. Its step scatters from glass to glass by 0.6 to 1.2 V, depending on the layer, so only the mean of many is a prediction. A state's shares are as the DFT code divides it among the atoms, and another division would give other shares.", "zero_of_the_shifts": "The blank only adds HfO₂ to HfO₂, which should shift nothing, yet its vacuum step lies 0.26 ± 0.05 V from that of the stack with no layer, for an unknown cause. So the zero of these shifts is unsure by about that much, and those from the blank were mostly more negative than the measured ones.", "threshold_shift_of_all_cells_V": {"mean": 0.017, "standard_error": 0.077, "cells": 126, "mean_from_the_stack_with_no_layer": 0.277}, "r2SCAN": {"vacuum_step_hafnia_less_silica_eV": -0.436, "slab_gap_eV": 3.505, "highest_filled_state_shares": {"Si": 0.0, "O": 0.96, "Hf": 0.04, "Ge": 0.0, "Al": 0.0}, "lowest_empty_state_shares": {"Si": 0.07, "O": 0.6, "Hf": 0.02, "Ge": 0.29, "Al": 0.01}, "threshold_shift_V": -1.966, "largest_force_left_eV_per_angstrom": 0.072, "dopants": {"Al": {"effective_coordination_number": 4.18, "oxygen_bond_angstrom": 1.792, "share_of_its_oxygens_on_Si": 0.67, "share_of_its_oxygens_on_Hf": 0.44}, "Ge": {"effective_coordination_number": 4.09, "oxygen_bond_angstrom": 1.761, "share_of_its_oxygens_on_Si": 0.43, "share_of_its_oxygens_on_Hf": 0.52}}, "Si_O_Si_bridges": 40, "oxygens_on_one_Si": 17, "O_O_bonds": 0}, "structure_from_the_learned_potentials": {"cell_angstrom": [10.5, 10.5, 29.0], "elements": "Si O O O O O Si Si Si O O Si O O O O Si O Si O O Si Si O O O Si O O Si O O Si Si O Si O Si O O Si Si Si O O O O O Si O O O O O O O O O Si O O O Si O Si O Si O O O Si O Hf Hf Hf O O O O O O O O O O O O Hf Hf Hf O O Hf Hf Hf O Hf Hf O Hf Hf O O O O O Hf O O O Hf Hf O Hf O O O Hf O Hf O O O O O O O O Hf O O O O O O Hf Hf Hf O Hf O O O O O O Ge Ge O Al O Al O O O Ge O Ge Ge O O O O O O O Ge", "tags": "11100010111010010101100000010100011110001100100101010010101101101001010122221122211221111112112221212121112211112111221221111222221221212221112211111111111111111111111", "positions_angstrom": [[9.392, 6.392, 11.092], [9.177, 5.23, 9.987], [6.673, 1.101, 10.346], [1.648, 9.165, 5.793], [3.771, 7.743, 5.416], [7.476, 1.032, 6.056], [3.213, 1.866, 12.359], [8.667, 5.42, 8.47], [1.263, 4.82, 16.084], [2.079, 0.701, 12.097], [4.392, 1.843, 11.249], [5.131, 8.196, 6.202], [8.173, 9.205, 12.005], [7.151, 5.95, 8.35], [3.136, 3.356, 7.359], [7.837, 6.794, 11.471], [9.757, 3.975, 6.447], [10.113, 7.736, 10.586], [4.71, 3.02, 7.331], [6.514, 3.678, 10.898], [2.038, 4.194, 9.628], [0.182, 9.459, 6.409], [2.316, 7.725, 6.112], [6.136, 0.165, 8.079], [9.752, 8.157, 6.072], [8.655, 4.036, 7.636], [6.038, 0.501, 6.519], [4.597, 9.811, 14.72], [9.465, 2.635, 5.642], [2.66, 4.421, 11.117], [4.958, 1.707, 6.393], [1.26, 6.576, 5.693], [10.224, 6.617, 6.257], [4.146, 0.787, 15.158], [3.874, 1.707, 13.816], [5.661, 2.368, 10.342], [6.1, 10.026, 19.866], [5.891, 5.716, 7.361], [1.317, 1.88, 8.66], [0.708, 3.971, 7.164], [6.772, 10.199, 9.509], [5.776, 4.912, 11.692], [0.189, 0.71, 8.819], [9.818, 6.382, 7.829], [10.495, 9.762, 12.918], [0.458, 9.828, 7.985], [9.933, 0.17, 5.694], [8.28, 9.682, 9.3], [9.016, 1.282, 6.41], [2.301, 3.217, 12.134], [6.062, 6.858, 6.187], [10.471, 0.285, 10.488], [9.345, 1.273, 8.031], [4.539, 5.926, 8.252], [3.444, 7.809, 10.02], [2.402, 7.455, 7.722], [5.444, 6.594, 11.35], [9.585, 5.311, 5.519], [0.476, 0.635, 12.182], [4.275, 4.484, 11.211], [4.741, 8.423, 7.773], [6.238, 8.214, 13.192], [10.133, 5.998, 13.919], [5.104, 2.772, 8.875], [6.715, 7.987, 11.663], [5.697, 9.625, 5.696], [1.774, 3.389, 8.229], [2.314, 5.915, 11.641], [5.662, 4.224, 6.761], [0.22, 4.697, 17.385], [3.788, 7.325, 8.529], [6.14, 8.961, 10.453], [4.305, 4.607, 23.145], [7.805, 9.859, 23.163], [6.054, 1.942, 22.048], [7.805, 0.827, 21.77], [9.161, 7.954, 17.34], [1.027, 7.125, 18.141], [6.056, 8.565, 23.532], [4.306, 3.354, 21.56], [7.808, 8.608, 21.577], [3.505, 7.994, 12.99], [4.427, 10.081, 17.963], [6.052, 5.754, 23.577], [6.051, 0.508, 23.584], [6.64, 8.089, 17.474], [6.106, 2.363, 19.923], [5.775, 6.176, 17.161], [4.198, 3.5, 19.495], [7.755, 8.848, 19.389], [6.118, 7.504, 19.954], [4.305, 0.826, 21.762], [9.602, 6.173, 18.301], [0.763, 3.462, 19.385], [4.304, 9.861, 23.16], [0.804, 0.828, 21.763], [0.804, 4.608, 23.15], [7.786, 3.691, 19.366], [4.307, 8.606, 21.576], [5.954, 0.849, 18.371], [7.803, 4.606, 23.148], [5.347, 4.812, 18.661], [2.554, 0.511, 23.581], [4.255, 2.126, 18.108], [9.552, 1.342, 16.049], [0.906, 2.079, 17.997], [2.556, 7.196, 22.057], [9.551, 3.315, 23.523], [9.337, 2.221, 19.58], [2.876, 0.84, 16.1], [4.407, 8.669, 19.462], [0.845, 8.795, 19.428], [9.558, 8.567, 23.533], [9.723, 0.77, 18.002], [2.578, 9.873, 19.646], [1.019, 3.447, 15.262], [7.805, 6.082, 21.765], [9.554, 1.945, 22.052], [7.407, 6.497, 15.578], [9.556, 7.198, 22.058], [2.556, 5.755, 23.578], [2.631, 7.375, 19.967], [9.592, 9.897, 19.625], [9.466, 7.402, 19.914], [2.468, 2.217, 19.951], [2.556, 3.315, 23.515], [0.8, 3.354, 21.566], [9.556, 0.51, 23.584], [2.555, 1.944, 22.046], [7.804, 3.355, 21.563], [7.744, 5.366, 18.107], [9.554, 5.755, 23.578], [0.806, 6.079, 21.764], [7.766, 10.456, 17.96], [0.805, 8.605, 21.576], [9.785, 2.664, 14.699], [0.804, 9.862, 23.159], [6.055, 7.197, 22.056], [6.053, 3.313, 23.517], [2.589, 0.78, 18.106], [2.644, 5.293, 16.777], [4.104, 7.137, 18.026], [4.306, 6.08, 21.759], [2.555, 8.567, 23.53], [7.675, 2.992, 14.763], [6.321, 4.977, 13.166], [7.878, 8.093, 16.183], [4.785, 8.168, 14.222], [2.455, 4.735, 19.321], [9.334, 9.255, 10.575], [5.544, 1.372, 15.928], [7.288, 4.933, 14.612], [9.612, 4.684, 19.735], [4.827, 7.007, 15.451], [9.118, 4.816, 14.401], [2.586, 6.274, 18.367], [9.483, 7.468, 14.065], [3.639, 7.064, 11.56], [6.544, 2.799, 16.078], [10.211, 1.835, 12.894], [7.262, 2.557, 17.659], [0.878, 5.966, 14.941], [10.233, 5.739, 12.317], [0.849, 10.06, 17.799], [5.983, 4.451, 15.886], [8.111, 9.45, 15.026], [9.005, 9.047, 13.576]]}, "structure_after_r2SCAN": {"cell_angstrom": [10.5, 10.5, 29.0], "elements": "Si O O O O O Si Si Si O O Si O O O O Si O Si O O Si Si O O O Si O O Si O O Si Si O Si O Si O O Si Si Si O O O O O Si O O O O O O O O O Si O O O Si O Si O Si O O O Si O Hf Hf Hf O O O O O O O O O O O O Hf Hf Hf O O Hf Hf Hf O Hf Hf O Hf Hf O O O O O Hf O O O Hf Hf O Hf O O O Hf O Hf O O O O O O O O Hf O O O O O O Hf Hf Hf O Hf O O O O O O Ge Ge O Al O Al O O O Ge O Ge Ge O O O O O O O Ge", "tags": "11100010111010010101100000010100011110001100100101010010101101101001010122221122211221111112112221212121112211112111221221111222221221212221112211111111111111111111111", "positions_angstrom": [[9.328, 6.422, 11.063], [9.155, 5.229, 9.984], [6.677, 1.118, 10.346], [1.648, 9.165, 5.793], [3.771, 7.743, 5.416], [7.476, 1.032, 6.056], [3.154, 1.895, 12.264], [8.667, 5.42, 8.47], [1.11, 4.854, 15.929], [2.013, 0.738, 12.022], [4.344, 1.845, 11.17], [5.131, 8.196, 6.202], [8.098, 9.225, 11.928], [7.151, 5.95, 8.35], [3.136, 3.356, 7.359], [7.76, 6.816, 11.398], [9.757, 3.975, 6.447], [10.067, 7.75, 10.55], [4.71, 3.02, 7.331], [6.473, 3.704, 10.881], [1.971, 4.251, 9.586], [0.182, 9.459, 6.409], [2.316, 7.725, 6.112], [6.136, 0.165, 8.079], [9.752, 8.157, 6.072], [8.655, 4.036, 7.636], [6.038, 0.501, 6.519], [4.527, 9.877, 14.623], [9.465, 2.635, 5.642], [2.607, 4.466, 11.066], [4.958, 1.707, 6.393], [1.26, 6.576, 5.693], [10.224, 6.617, 6.257], [4.0, 0.834, 15.034], [3.833, 1.776, 13.702], [5.651, 2.374, 10.336], [5.819, 10.114, 19.604], [5.891, 5.716, 7.361], [1.317, 1.88, 8.66], [0.708, 3.971, 7.164], [6.763, 10.216, 9.503], [5.686, 4.96, 11.593], [0.189, 0.71, 8.819], [9.818, 6.382, 7.829], [10.404, 9.842, 12.852], [0.458, 9.828, 7.985], [9.933, 0.17, 5.694], [8.259, 9.684, 9.267], [9.016, 1.282, 6.41], [2.26, 3.251, 12.056], [6.062, 6.858, 6.187], [10.43, 0.294, 10.447], [9.345, 1.273, 8.031], [4.539, 5.926, 8.252], [3.381, 7.845, 9.982], [2.402, 7.455, 7.722], [5.364, 6.638, 11.25], [9.585, 5.311, 5.519], [0.411, 0.698, 12.114], [4.217, 4.516, 11.051], [4.741, 8.423, 7.773], [6.123, 8.255, 13.108], [9.999, 6.101, 13.877], [5.104, 2.772, 8.875], [6.65, 8.023, 11.606], [5.697, 9.625, 5.696], [1.774, 3.389, 8.229], [2.271, 5.943, 11.632], [5.662, 4.224, 6.761], [0.028, 4.765, 17.195], [3.788, 7.325, 8.529], [6.082, 8.984, 10.39], [4.007, 4.722, 22.867], [7.507, 9.974, 22.885], [5.757, 2.057, 21.77], [7.507, 0.942, 21.493], [8.885, 8.113, 17.19], [0.789, 7.226, 17.832], [5.759, 8.68, 23.255], [4.008, 3.469, 21.282], [7.511, 8.724, 21.3], [3.397, 8.14, 12.866], [4.153, 10.199, 17.725], [5.755, 5.869, 23.3], [5.754, 0.623, 23.306], [6.337, 8.244, 17.228], [5.8, 2.432, 19.663], [5.589, 6.27, 17.023], [3.919, 3.6, 19.236], [7.491, 8.959, 19.137], [5.857, 7.591, 19.662], [4.007, 0.941, 21.485], [9.385, 6.279, 18.058], [0.448, 3.559, 19.135], [4.007, 9.976, 22.882], [0.507, 0.943, 21.486], [0.507, 4.723, 22.873], [7.412, 3.9, 19.123], [4.01, 8.721, 21.299], [5.69, 0.96, 18.135], [7.506, 4.722, 22.871], [5.334, 4.825, 18.584], [2.257, 0.626, 23.303], [3.978, 2.266, 17.823], [9.319, 1.468, 15.809], [0.629, 2.189, 17.738], [2.259, 7.312, 21.78], [9.254, 3.43, 23.246], [9.086, 2.346, 19.36], [2.655, 0.882, 15.856], [4.14, 8.784, 19.202], [0.559, 8.909, 19.148], [9.26, 8.682, 23.256], [9.431, 0.906, 17.796], [2.293, 9.985, 19.376], [0.838, 3.523, 15.056], [7.508, 6.197, 21.487], [9.256, 2.06, 21.774], [7.179, 6.661, 15.376], [9.259, 7.313, 21.781], [2.259, 5.87, 23.3], [2.325, 7.503, 19.692], [9.316, 10.024, 19.378], [9.218, 7.517, 19.648], [2.197, 2.32, 19.668], [2.258, 3.43, 23.238], [0.503, 3.47, 21.289], [9.258, 0.625, 23.307], [2.257, 2.059, 21.769], [7.507, 3.47, 21.285], [7.523, 5.553, 17.794], [9.257, 5.87, 23.301], [0.509, 6.195, 21.486], [7.49, 10.571, 17.706], [0.508, 8.72, 21.299], [9.587, 2.78, 14.492], [0.507, 9.977, 22.881], [5.758, 7.312, 21.779], [5.756, 3.428, 23.24], [2.302, 0.892, 17.866], [2.495, 5.278, 16.638], [3.89, 7.156, 17.859], [4.009, 6.195, 21.482], [2.257, 8.682, 23.253], [7.472, 3.109, 14.552], [6.151, 5.071, 13.08], [7.626, 8.244, 16.012], [4.654, 8.233, 14.127], [2.197, 4.849, 19.142], [9.3, 9.269, 10.548], [5.377, 1.45, 15.8], [7.118, 5.067, 14.513], [9.296, 4.811, 19.467], [4.586, 7.02, 15.293], [8.951, 4.954, 14.376], [2.328, 6.364, 18.162], [9.37, 7.577, 13.996], [3.567, 7.112, 11.519], [6.363, 2.893, 15.874], [10.108, 1.924, 12.721], [7.092, 2.676, 17.45], [0.762, 6.065, 14.855], [10.143, 5.777, 12.297], [0.559, 10.186, 17.543], [5.804, 4.549, 15.749], [7.926, 9.592, 14.873], [8.909, 9.156, 13.51]]}, "run_times": ["melt and quench of 2 cells with the learned potential PET-MAD, 64 runs (167 atoms): 1,915 to 5,042 s each on 4 vCPUs (AMD EPYC, Intel Xeon).", "r²SCAN relaxation, 128 runs (167 atoms): 102 to 1,306 s each on 16 vCPUs (AMD EPYC, Intel Xeon).", "HSE06 single point, 4 runs (167 atoms): 376 to 426 s each on 16 vCPUs (AMD EPYC)."]}